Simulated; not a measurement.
{"series": "O on P's site in different crystals, at a charge of 0, as a scatterer of heat", "what_changes": "the host, in order of its own conductivity", "about": "These values are gathered from the members' own records, and the series may have further members that aren't given here. A pair of members is compared in the methods that have both. The methods disagree on it if two put it in opposite orders, each by more than any stated margin, and it's otherwise too close to tell if one is within that margin. Signs are counted likewise. A percentage is null where the mean size is within the margin. Agreement between methods doesn't show that they're right.", "quantities": [{"quantity": "the thermal resistivity that 1e20 defects per cm³ add at 300 K, in m K/kW", "methods_and_checks": ["Each value is from VASP's force constants in that method, our T-matrix for one defect, and phono3py's Boltzmann equation, with our own sum over the three lowest branches. HSE06 and PBEsol take part of their force constants from r²SCAN, so the three aren't independent. Scattering by free carriers is left out, and for dopants that give them the measured added resistivity is typically four times r²SCAN's. For other impurities r²SCAN's is typically off by a factor of 1.6, either way. Both missed our pass mark of 1.5. Defects nearly always lower the conductivity, so the tally of signs says little here."], "members": [{"member": "InP", "r²SCAN": 8.07, "HSE06": 6.87, "PBEsol": 7.91}, {"member": "BP", "r²SCAN": 2.17, "HSE06": 2.12, "PBEsol": 2.33}], "agreement": {"all methods": {"on_each_member's_sign": {"agree": 2, "disagree": 0}, "on_each_pair's_order": {"agree": 1, "disagree": 0}}, "HSE06 against r²SCAN": {"on_each_member's_sign": {"agree": 2, "disagree": 0}, "on_each_pair's_order": {"agree": 1, "disagree": 0}, "mean_difference": -0.625, "mean_absolute_difference_as_percent_of_the_mean_size": 12.2, "mean_absolute_difference_in_changes_between_members_as_percent_of_their_mean_size": 19.5}, "PBEsol against r²SCAN": {"on_each_member's_sign": {"agree": 2, "disagree": 0}, "on_each_pair's_order": {"agree": 1, "disagree": 0}, "mean_difference": 0.0, "mean_absolute_difference_as_percent_of_the_mean_size": 3.1, "mean_absolute_difference_in_changes_between_members_as_percent_of_their_mean_size": 5.4}}}, {"quantity": "the fall in the conductivity, as a mean over directions, at 300 K with 1e20 defects per cm³, in per cent", "methods_and_checks": ["Each value is from VASP's force constants in that method, our T-matrix for one defect, and phono3py's Boltzmann equation, with our own sum over the three lowest branches. HSE06 and PBEsol take part of their force constants from r²SCAN, so the three aren't independent. Scattering by free carriers is left out, and for dopants that give them the measured added resistivity is typically four times r²SCAN's. For other impurities r²SCAN's is typically off by a factor of 1.6, either way. Both missed our pass mark of 1.5. Defects nearly always lower the conductivity, so the tally of signs says little here."], "members": [{"member": "InP", "r²SCAN": 33.8, "HSE06": 32.5, "PBEsol": 29.3}, {"member": "BP", "r²SCAN": 49.5, "HSE06": 52.1, "PBEsol": 52.5}], "agreement": {"margin": 1.0, "all methods": {"on_each_member's_sign": {"agree": 2, "disagree": 0}, "on_each_pair's_order": {"agree": 1, "disagree": 0}}, "HSE06 against r²SCAN": {"on_each_member's_sign": {"agree": 2, "disagree": 0}, "on_each_pair's_order": {"agree": 1, "disagree": 0}, "mean_difference": 0.65, "mean_absolute_difference_as_percent_of_the_mean_size": 4.7, "mean_absolute_difference_in_changes_between_members_as_percent_of_their_mean_size": 24.8}, "PBEsol against r²SCAN": {"on_each_member's_sign": {"agree": 2, "disagree": 0}, "on_each_pair's_order": {"agree": 1, "disagree": 0}, "mean_difference": -0.75, "mean_absolute_difference_as_percent_of_the_mean_size": 9.0, "mean_absolute_difference_in_changes_between_members_as_percent_of_their_mean_size": 47.8}}}, {"quantity": "the guest's mean stiffness against being moved alone, as a change in per cent from that of the atom that it replaces", "methods_and_checks": ["Each value is from VASP's force constants in that method, our T-matrix for one defect, and phono3py's Boltzmann equation, with our own sum over the three lowest branches. HSE06 and PBEsol take part of their force constants from r²SCAN, so the three aren't independent. Scattering by free carriers is left out, and for dopants that give them the measured added resistivity is typically four times r²SCAN's. For other impurities r²SCAN's is typically off by a factor of 1.6, either way. Both missed our pass mark of 1.5."], "members": [{"member": "InP", "r²SCAN": -57.0, "HSE06": -61.0, "PBEsol": -52.0}, {"member": "BP", "r²SCAN": -47.0, "HSE06": -41.0, "PBEsol": -45.0}], "agreement": {"margin": 2.0, "all methods": {"on_each_member's_sign": {"agree": 2, "disagree": 0}, "on_each_pair's_order": {"agree": 1, "disagree": 0}}, "HSE06 against r²SCAN": {"on_each_member's_sign": {"agree": 2, "disagree": 0}, "on_each_pair's_order": {"agree": 1, "disagree": 0}, "mean_difference": 1.0, "mean_absolute_difference_as_percent_of_the_mean_size": 9.6, "mean_absolute_difference_in_changes_between_members_as_percent_of_their_mean_size": 100.0}, "PBEsol against r²SCAN": {"on_each_member's_sign": {"agree": 2, "disagree": 0}, "on_each_pair's_order": {"agree": 1, "disagree": 0}, "mean_difference": 3.5, "mean_absolute_difference_as_percent_of_the_mean_size": 6.7, "mean_absolute_difference_in_changes_between_members_as_percent_of_their_mean_size": 30.0}}}]}